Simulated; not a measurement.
{"formula": "W2O3(PO4)2", "space_group": "Pnma", "property": "point defect", "of": {"defect": "W vacancy", "site_is_one_of": [["W", "4c", 0.0606, 0.25, 0.2356], ["W", "4c", 0.1975, 0.25, 0.597]]}, "method": {"name": "r²SCAN supercell at one k-point, searched from several starting structures in PBEsol, corrected for its size, and set against HSE06's band edges", "program": "VASP 6.6.1, with our DFT code for the band edges and the permittivity, and pydefect 0.10.1 for the correction", "known_error": "This sort of defect wasn't checked systematically, but donors' levels deeper than 0.1 eV were 0.4 eV from measured ones on average, and anion vacancies' 0.6 eV; formation energies were 0.5 eV off for Schottky and Frenkel pairs, nearly all in halides, and a like calculation of neutral oxygen vacancies was 0.8 eV off."}, "notes": ["Charges from +2 to −6 were calculated, in a supercell of 120 atoms whose images lie 10.2 Å apart. There, at one mean-value k-point, away from Γ, VASP relaxed 82 defect structures with PBEsol, and then, with r²SCAN, the best at each charge that the defect held. A relaxation stops, often at its first step in the second functional, once it is predicted to gain under 4 meV more in the first or 8 meV in the second, and that gain is counted. One that runs out of steps may have up to 50 meV left. The size correction (after Kumagai and Oba) uses a static permittivity of 11.0 to 12.2 by axis.", "Only the nearest neighbours are listed, so longer bonds may be left out.", "The remaining notes are on the crystal's structure and ground state.", "The gap in r²SCAN is typically 20 to 30% too narrow, by our tests."], "caution": "Some of these results are doubtful; see the notes after them.", "values": {"stable_charges": null, "transition_levels": null}, "structure": {"cell": {"a": 15.841, "b": 6.256, "c": 8.019}, "sites": [["W", "4c", 0.0606, 0.25, 0.2356], ["W", "4c", 0.1975, 0.25, 0.597], ["P", "4c", 0.2449, 0.25, 0.003], ["P", "4c", 0.4153, 0.25, 0.5915], ["O", "4c", 0.1043, 0.25, 0.6985], ["O", "4c", 0.1525, 0.25, 0.0399], ["O", "4c", 0.157, 0.25, 0.376], ["O", "4c", 0.2617, 0.25, 0.8148], ["O", "4c", 0.3278, 0.25, 0.5176], ["O", "4c", 0.4813, 0.25, 0.453], ["O", "4c", 0.4881, 0.25, 0.1097], ["O", "8d", 0.0683, 0.5556, 0.206], ["O", "8d", 0.2095, 0.556, 0.5818]], "relaxed_in": "r²SCAN", "starting_structure": "a calculated one from the Materials Project"}, "ground_state": {"method": "r²SCAN", "program": "our DFT code", "energy_above_hull_meV_per_atom": 0, "magnetic_order": "none"}, "notes_on_the_results": {"notes": ["The band edges are HSE06's, by our DFT code, 4.0 eV apart. Aligned by the mean electrostatic potential, HSE06's valence-band top lies 0.78 eV below r²SCAN's, and its conduction-band bottom 0.39 eV above r²SCAN's, whose gap is 2.79 eV with the supercell's settings. These values leave out spin–orbit coupling, which hardly changes the ground state's gap. Unless it is said below, a deep level stays put while those edges move, so its depth changes by that edge's shift.", "The defect's levels aren't settled, since at a charge of +2 and −4 a run didn't finish or didn't settle.", "The study goes on without counting those runs of the defect, so none of the numbers below is settled. As the Fermi level rises through the gap, the defect's charge goes from +2 to +1, then 0, then −1, then −2, then −3, then −6. (+2/+1) lies 1.63 eV above the valence-band top and 2.33 eV below the conduction-band bottom. (+1/0) lies 1.89 eV above the valence-band top and 2.06 eV below the conduction-band bottom. (0/−1) lies 2.04 eV above the valence-band top and 1.92 eV below the conduction-band bottom. (−1/−2) lies 2.33 eV above the valence-band top and 1.63 eV below the conduction-band bottom. (−2/−3) lies 3.70 eV above the valence-band top and 0.26 eV below the conduction-band bottom. (−3/−6) lies 3.80 eV above the valence-band top and 0.16 eV below the conduction-band bottom. It takes more than one electron at once (negative U), and there the charge −4 lies 0.16 eV higher and −5 lies 0.68 eV higher.", "At a charge of −6, one O atom nearby moves 2.3 Å away from the site, and then has 1 P at 1.61 Å and 1 W at 2.06 Å. At a charge of −3, with one unpaired electron and 87% of the atoms' spin on two O, one O atom nearby moves 3.1 Å away from the site, and then has 1 O at 1.29 Å. At a charge of −2, one O atom nearby moves 2.0 Å, and then has 2 O at 1.46 Å. At a charge of −1, with one unpaired electron and 61% of the atoms' spin on one O, one O atom nearby moves 2.0 Å, and then has 2 O at 1.43 Å. At a charge of 0, one O atom nearby moves 2.4 Å, into the empty site, and then has 1 O at 1.17 Å.", "Formation energy, not settled: 8.23 eV with the Fermi level in mid-gap (4.71 eV at the valence-band top and 3.94 eV at the conduction-band bottom), under the conditions of growth that favour the defect most, with a chemical potential, counted from the element at 0 K, of −6.50 eV for W, in equilibrium with O₂ gas at 1000 K and 1 bar and solid WO(P₂O₇) from the Materials Project. Under the conditions that favour it least, it costs 3.92 eV more.", "At a charge of −1 the defect can capture a hole from the valence-band top, which frees 2.04 eV. Its luminescence isn't settled, since its levels aren't, so these numbers are only for information. The atoms then rearrange, by 16.7 amu^½ Å in mass-weighted distance, and give 1.31 eV to phonons, so the emission peaks at 0.73 eV. Of that relaxation, 0.24 eV is the correction for the cell's size, mostly for the ions' polarisation beyond it. The motion and its forces are only those within the cell. An atom moves by 1.5 Å or more, so that distance is too long if a like site lies nearer. By the forces that set off that motion, the phonons' mean energy is 42 meV, and so the Huang–Rhys factor is 31. That makes the band 0.56 eV wide at half its height in the cold, and 0.68 eV at 300 K. The two states' parabolas cross 0.10 eV up, which is the classical barrier to capture without light. Any error in HSE06's gap passes into these energies.", "At a charge of +2 and −4 at least one starting structure didn't settle, or rearranged the whole cell, and is left out. It didn't settle on every site, so a lower one may have been missed. At a charge of −4 or above, the vacancy's holes can bond the anions around it in many ways. So further starting structures brought those anions together, or moved one towards the empty site. The most promising new structures, if any, were also relaxed in r²SCAN, and count where it finds them clearly lower. A still lower one isn't ruled out. That near the conduction-band bottom, and at so high a charge, (−2/−3) and (−3/−6) may not lie in the gap at all, given the error of the correction for the cell's size. At a charge of −6 the correction for the cell's size is 4.3 eV. It takes the charge as a point, and hasn't been tested here at so high a charge, so what rests on that state is less sure than usual. Not every starting structure settled in the search for a distortion that traps a hole at a charge of −6, so a lower state at a charge of −5 may have been missed.", "These further numbers aren't settled. At a charge of −5 the search for a trapped hole found one that is bound by 3.67 eV, but its level reached the gap's other edge, where this method can't follow it. The distortion that traps the hole costs 0.27 eV, so that its light would peak at 0.02 eV."]}, "run_times": {"this_property": ["Our DFT code, r²SCAN single point (60 atoms, 12 k-points): 30 s on 4 vCPUs (AMD EPYC).", "Our DFT code, HSE06 single point with band energies (60 atoms, 8 k-points, bands at 2 k-points): 3.2 min on 32 vCPUs (AMD EPYC).", "Our DFT code, r²SCAN single point with band energies (60 atoms, 30 k-points, bands at 4 k-points): 20 s on 16 vCPUs (AMD EPYC).", "Our DFT code, r²SCAN DFPT Γ-point phonons, permittivity and Born charges with their ground state (60 atoms, 12 k-points, further k-points of its own for the field's response): 6.3 min on 16 vCPUs (AMD EPYC).", "pydefect, finite-size charge corrections, 92 runs: 2 to 7 s each on 4 vCPUs, summing to 4.8 min.", "Its runs, timed or not, include those on the perfect crystal, and any on an element, but not those behind its hull of competing phases."]}}